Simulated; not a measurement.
{"formula": "Ca2Mn2O2SeS", "space_group": "Cm", "property": "lattice thermal conductivity", "of": {"temperature_K": 300}, "method": {"name": "the phonons' Boltzmann equation with three-phonon, four-phonon and isotope scattering but none by spins, and wave-like tunnelling between branches, on forces from r²SCAN", "program": "The DFT code, phono3py 4.13 and FourPhonon 1.3, with our own scripts for the force constants", "known_error": "In our test of r²SCAN near 300 K on 44 crystals that are bonded in three dimensions, it lay typically 13% above single crystals' measured values and 50% above polycrystals', and one in ten was off by a factor of 2. None of those was a metal or a magnet, or held hydrogen."}, "notes": ["Se and S are ordered here on sites with like surroundings, over which a real sample may mix them at random. The conductivity is the ordered model's. Scattering by disorder is left out, so the disordered alloy's may be several times lower, above all where it mixes unlike masses.", "The conductivity is a mean over directions, for the perfect lattice as it is at 0 K, whether or not that survives to this temperature.", "The force constants were fitted to the forces in 86 randomly displaced supercells, with Born charges found by perturbation theory with PBEsol+U, on the crystal as relaxed in that, with a U of 3.9 eV on Mn.", "The strongest bonds set the cubic forces' share, which says little of a loosely held atom.", "The carriers' medians are weighted by the heat that each mode carries, and that of the free path needn't be the product of the other two. These medians follow whichever modes still carry the heat, so more scattering can raise them.", "Branches are counted from the lowest at each wavevector.", "The phonons' mesh has 1,350 wavevectors, and a listed mode's share of the heat is that of all its equivalent wavevectors together. The modes nearest Γ also stand for the longer waves that the mesh misses, so their shares, and those of the lowest frequencies, depend on the mesh.", "Tunnelling between branches is in the conductivity, and is left out of the shares of the heat and of the medians.", "An element's sites are numbered in the order in which the structure lists them.", "The heat capacity and the diffusivity too are the vibrations' alone.", "Wavevectors q are in the reciprocal axes of the conventional cell.", "The remaining notes are on the crystal's structure and ground state.", "r²SCAN can choose the wrong magnetic order, or give one to a crystal that really has none."], "caution": "The crystal's structure or ground state is in some doubt; see the notes after the results.", "values": {"conductivity_W_per_m_K": 3.9, "conductivity_by_axis_W_per_m_K": {"a": 3.5, "b": 5.0, "c": 3.2}, "isotopically_pure_conductivity_W_per_m_K": 3.9, "conductivity_in_100_nm_grains_W_per_m_K": 2.6, "conductivity_by_axis_within_one_100_nm_grain_W_per_m_K": {"a": 2.2, "b": 3.5, "c": 2.2}, "frequency_below_which_heat_is_carried_in_100_nm_grains_cm-1": {"50%": 67, "90%": 181}, "percent_of_heat_by_the_lowest_three_branches_in_100_nm_grains": 66, "lattice_thermal_diffusivity_mm2_per_s": 2.0, "isochoric_heat_capacity_MJ_per_m3_K": 1.94, "heat_carriers": {"median_free_path_nm": 31, "median_speed_km_per_s": 2.5, "median_lifetime_ps": 11, "percent_of_heat_capacity_that_carries_half_the_heat": 0.91}, "frequency_below_which_heat_is_carried_cm-1": {"50%": 51, "90%": 149}, "percent_of_heat_by_frequency_cm-1": {"0 to 25": 17, "25 to 50": 32, "50 to 75": 21, "75 to 100": 11, "100 to 125": 6, "125 to 150": 3, "150 to 175": 3, "175 to 200": 1, "200 to 225": 1, "225 to 250": 1, "over 250": 4}, "percent_of_heat_by_branch": {"1": 33, "2": 24, "3": 19, "4": 5, "5": 4, "6": 3, "7 to 24": 12}, "modes_that_carry_the_most_heat": [{"branch": 2, "at": "q = (1/5, 1/15, 0)", "equivalent_wavevectors": 4, "frequency_cm-1": 21, "speed_km_per_s": 2.6, "lifetime_ps": 150, "percent_of_heat": 3.5}, {"branch": 1, "at": "q = (1/5, 0, 0)", "equivalent_wavevectors": 2, "frequency_cm-1": 13, "speed_km_per_s": 2.6, "lifetime_ps": 230, "percent_of_heat": 2.6}, {"branch": 1, "at": "q = (0, 1/15, 0)", "equivalent_wavevectors": 2, "frequency_cm-1": 16, "speed_km_per_s": 2.7, "lifetime_ps": 160, "percent_of_heat": 2.5}, {"branch": 3, "at": "q = (1/5, 0, 0)", "equivalent_wavevectors": 2, "frequency_cm-1": 26, "speed_km_per_s": 5.3, "lifetime_ps": 52, "percent_of_heat": 2.4}, {"branch": 1, "at": "q = (1/5, 1/15, 0)", "equivalent_wavevectors": 4, "frequency_cm-1": 20, "speed_km_per_s": 2.6, "lifetime_ps": 94, "percent_of_heat": 2.1}, {"branch": 3, "at": "q = (0, 1/15, 0)", "equivalent_wavevectors": 2, "frequency_cm-1": 32, "speed_km_per_s": 5.4, "lifetime_ps": 33, "percent_of_heat": 2.0}, {"branch": 2, "at": "q = (0, 0, 1/9)", "equivalent_wavevectors": 2, "frequency_cm-1": 16, "speed_km_per_s": 2.5, "lifetime_ps": 130, "percent_of_heat": 1.9}, {"branch": 3, "at": "q = (0, 1/15, 1/9)", "equivalent_wavevectors": 4, "frequency_cm-1": 44, "speed_km_per_s": 4.9, "lifetime_ps": 19, "percent_of_heat": 1.6}], "heat_capacity_weighted_anharmonic_linewidth_percent_of_frequency": 1.8, "cubic_forces_at_classical_thermal_displacements_percent_of_harmonic": 23, "four_phonon_percent_of_heat_carrying_phonons_scattering": 10, "tunnelling_percent_of_conductivity": 3}, "structure": {"cell": {"a": 13.447, "b": 3.821, "c": 5.857, "beta": 89.86}, "sites": [["Ca", "2a", 0, 0, 0], ["Ca", "2a", 0.3273, 0, 0.4977], ["Mn", "2a", 0.6029, 0, 0.596], ["Mn", "2a", 0.711, 0, 0.115], ["O", "2a", 0.5892, 0, 0.9367], ["O", "2a", 0.7339, 0, 0.4481], ["Se", "2a", 0.3263, 0, 0.9927], ["S", "2a", -0.0029, 0, 0.4937]], "relaxed_in": "r²SCAN", "starting_structure": "a calculated one from the Open Quantum Materials Database"}, "ground_state": {"method": "r²SCAN", "program": "dft", "energy_above_hull_meV_per_atom": 0, "magnetic_order": "antiferromagnetic"}, "notes_on_the_results": {"notes": ["The forces are those of the antiferromagnetic state that was calculated, at 0 K. Its spins then have less symmetry than the crystal, so the fit averages the force constants over their domains, and misses the harmonic forces by 0.4%. Heat that the spins carry is left out, and so is their scattering of phonons. That scattering would lower the lattice's part, above all where the spins are disordered. In our test at 300 K, MnF₂, MnO and MnTe, and NiO and Fe₂O₃ with a U, came out at 0.7 to 1.4 times their measured conductivities, but Cr₂O₃ at 3.4 times.", "The conductivity would be 12% higher without four-phonon scattering, and 1% lower in the relaxation-time approximation.", "Our own correction for the longest sound waves, which phono3py's mesh samples poorly, gives 12% of the conductivity.", "The grains' walls are taken to scatter every phonon. The conductivity in grains includes 0.13 W/(m K) of tunnelling, which was calculated again with the walls' scattering added to the modes' widths. The values by axis within one grain include tunnelling.", "Tunnelling isn't calculated again for the mean values without four-phonon scattering and with one isotope of each element, but is held at 0.13 W/(m K).", "By the fitted force constants, the lowest optical mode at Γ is 68 cm⁻¹, moving the atoms mostly along a, with 39% of its kinetic energy on Mn (24% on Mn1 and 15% on Mn2), 24% on Se, 21% on Ca (15% on Ca2) and 10% on S; and the lowest mode of the waves that double the cell, at q = (0, 0, 1/2), is 51 cm⁻¹, moving the atoms mostly along a, with 44% of its kinetic energy on Se, 34% on Mn (30% on Mn2) and 16% on Ca (15% on Ca1). A mode can be low because its atoms are heavy, so these shares needn't show which atom is held most loosely.", "A separate calculation of its harmonic spectrum, by frozen waves, found no imaginary mode at its own wavevectors.", "The remaining notes are on the crystal's structure and ground state.", "Without a U, the gap in r²SCAN of a compound with moments on an open d shell can be several times too narrow."]}, "run_times": {"this_property": ["Drawing of randomly displaced supercells: 1 s on 4 vCPUs (Intel Xeon).", "r²SCAN single point, 90 runs (spin-polarised): from 12 s (48 atoms, 3 k-points) to 91 s (80 atoms, 6 k-points) on 16 vCPUs (Intel Xeon), summing to 57 min.", "PBEsol+U single point (16 atoms, 36 k-points, spin-polarised): 69 s on 4 vCPUs (Intel Xeon).", "PBEsol+U single point (16 atoms, 144 k-points, spin-polarised): 28 s on 16 vCPUs (Intel Xeon).", "PBEsol+U relaxation (16 atoms, 36 k-points, spin-polarised, 6 steps): 19 s on 16 vCPUs (Intel Xeon).", "PBEsol+U single point with band energies, 2 runs (16 atoms, 144 k-points, spin-polarised): 31 s (bands at 17 k-points) and 70 s (bands at 145 k-points) on 16 vCPUs (Intel Xeon).", "PBEsol+U DFPT permittivity and Born charges with their ground state (16 atoms, 48 k-points, further k-points of its own for the field's response, spin-polarised): 1.9 min on 16 vCPUs (Intel Xeon).", "phono3py and FourPhonon, phonon Boltzmann transport with three-phonon scattering and randomly sampled four-phonon processes, after a fit of force constants to given forces (8 atoms, 1,350 three-phonon q-points): 6.6 min on 16 vCPUs (Intel Xeon).", "Together these used 18 vCPU-hours."]}}